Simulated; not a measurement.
{"material": "amorphous Hf₀.₆Al₀.₄O₁.₈ on GaN", "family": "amorphous insulators on GaN and silicon carbide", "design": {"channel": "GaN", "host": "Hf", "guest": "Al", "share": 0.4, "nitrogen": 0}, "what": "one cell of amorphous Hf₀.₆Al₀.₄O₁.₈", "formula": "Al16Hf24O72", "method": "Quenched from the melt with the learned potential PET-MAD, which also gave the vibrations, and relaxed with its cell in r²SCAN (our DFT code). The gap with vibrations is from one snapshot, so its difference from the gap at rest is noisy. A gap is at Γ. It passes over one filled level for every 20 anions, and up to as many empty ones that are spread over fewer than ten atoms. The optical permittivity is from r²SCAN in VASP.", "check_against_measurements": {"summary": "Barriers for holes were compared with 18 photoemission values from three groups, mostly of simple oxides on GaN. A change of insulator within one group's values was 0.63 eV off, against 1.03 eV for predicting no change, but among the metal oxides alone it was hardly better than predicting no change. Barriers for electrons failed the same check (1.6 eV off, no better than no change), and oxynitrides, the interface's own dipole and the other properties are unchecked.", "properties": {"barrier for holes": {"bar": "missed, with an error in a change of 0.63 eV, where 0.5 was allowed and predicting no change gives 1.03", "least_change_taken_as_resolved": "0.65 eV"}}, "failed": {"barrier for electrons": "an error in a change of 1.63 eV, against a bar of 0.50 and 1.60 for predicting no change"}}, "known_limit": "Against 12 measured cases on GaN and SiC, ten of this method's conduction edges were within about 0.8 eV, as often high as low. MgO's was about 3 eV too low, and that of an oxide of Al and Ti 1.5 eV too high. So a change in the barrier for electrons between insulators was no better than predicting none.", "caveats": ["By our own rule, a cell is partly crystallised if its cations' strongest Bragg peak is over half a perfect crystal's. Glassy ones have 0.15 to 0.4 of it, and some lie between.", "The hybrid's gaps of these glasses can miss those of real films by about 2 eV either way. Silica's is 9.9 eV against a measured 8.9 (Afanas'ev and Stesmans, 2000), and MgO's barriers on GaN are 2.3 eV for holes and 0.1 for electrons, against a measured 1.2 and 2.8 (Supardan and colleagues, 2019)."], "quench_ps": 14.1, "partly_crystallised": false, "density_g_cm3": 6.548, "optical_permittivity_zz": 3.364, "gap_ev": {"r2scan": 4.784, "hse06": 5.866, "dielectric_dependent_pbe0": 7.07, "dielectric_dependent_pbe0_with_vibrations": 6.789}, "cations": {"Al": {"anions_around": 4.188, "median_bond_angstrom": 1.779}, "Hf": {"anions_around": 5.958, "median_bond_angstrom": 2.079}}, "largest_force_left_ev_angstrom": 0.03, "structure_from_learned_potential": {"lattice_angstrom": [[11.371, 0.0, 0.0], [0.0, 11.371, 0.0], [0.0, 0.0, 11.371]], "sites_fractional": [["Al", 0.0008, 0.3301, 0.0463], ["O", 0.2239, 0.4164, 0.7573], ["Hf", 0.9426, 0.5473, 0.4736], ["O", 0.6888, 0.236, 0.2803], ["Hf", 0.6931, 0.6754, 0.3048], ["Al", 0.4988, 0.0308, 0.3342], ["Al", 0.6212, 0.22, 0.7352], ["O", 0.7407, 0.3526, 0.4592], ["O", 0.7617, 0.0357, 0.6002], ["O", 0.4845, 0.9137, 0.5684], ["O", 0.1989, 0.9881, 0.5414], ["Hf", 0.381, 0.3984, 0.6844], ["Hf", 0.0103, 0.9212, 0.8987], ["O", 0.6789, 0.3182, 0.01], ["O", 0.7432, 0.7994, 0.1826], ["O", 0.0405, 0.6645, 0.5636], ["O", 0.3693, 0.703, 0.9755], ["Hf", 0.0622, 0.3428, 0.7874], ["O", 0.0329, 0.7925, 0.365], ["Al", 0.4403, 0.512, 0.438], ["O", 0.2568, 0.3525, 0.2547], ["O", 0.7965, 0.5775, 0.5565], ["Al", 0.2168, 0.501, 0.2565], ["Hf", 0.399, 0.7306, 0.2991], ["O", 0.8495, 0.8719, 0.9713], ["O", 0.5207, 0.3285, 0.7899], ["O", 0.2719, 0.7778, 0.197], ["O", 0.4016, 0.5253, 0.8171], ["O", 0.055, 0.2043, 0.658], ["O", 0.7603, 0.8005, 0.6952], ["Hf", 0.5797, 0.8448, 0.1112], ["Hf", 0.4596, 0.0783, 0.6274], ["O", 0.5853, 0.2106, 0.5798], ["O", 0.6222, 0.7768, 0.952], ["O", 0.8026, 0.6036, 0.9773], ["Hf", 0.1399, 0.8159, 0.5175], ["Al", 0.219, 0.2467, 0.9966], ["O", 0.8685, 0.6257, 0.3217], ["Hf", 0.7848, 0.7394, 0.8722], ["O", 0.6899, 0.4999, 0.2386], ["O", 0.1854, 0.8637, 0.9391], ["O", 0.1786, 0.0259, 0.2751], ["Hf", 0.6542, 0.1767, 0.1191], ["Al", 0.9054, 0.8793, 0.4004], ["O", 0.5409, 0.6923, 0.1838], ["O", 0.4245, 0.5608, 0.591], ["Al", 0.8364, 0.1745, 0.8936], ["Hf", 0.2042, 0.0956, 0.7143], ["Hf", 0.1865, 0.7221, 0.0599], ["Hf", 0.0785, 0.6494, 0.7434], ["O", 0.5041, 0.3836, 0.3615], ["Al", 0.1331, 0.0754, 0.1409], ["O", 0.7643, 0.2298, 0.7727], ["O", 0.2686, 0.1082, 0.0586], ["Hf", 0.2731, 0.4981, 0.9393], ["Hf", 0.93, 0.0511, 0.6446], ["Al", 0.0054, 0.6762, 0.262], ["O", 0.9708, 0.9154, 0.5385], ["Hf", 0.666, 0.8901, 0.5558], ["O", 0.0841, 0.5546, 0.3153], ["O", 0.2218, 0.7471, 0.6672], ["O", 0.1265, 0.3876, 0.9628], ["O", 0.5416, 0.6287, 0.392], ["O", 0.0784, 0.9716, 0.7389], ["O", 0.5597, 0.0797, 0.7611], ["O", 0.9437, 0.2839, 0.9088], ["O", 0.3331, 0.5657, 0.336], ["O", 0.9128, 0.1627, 0.4937], ["O", 0.7602, 0.8133, 0.4263], ["O", 0.4447, 0.9434, 0.0215], ["O", 0.1595, 0.6259, 0.8968], ["O", 0.6648, 0.6121, 0.7863], ["O", 0.6638, 0.0006, 0.1375], ["O", 0.9017, 0.0496, 0.8263], ["Hf", 0.7437, 0.4731, 0.0695], ["O", 0.5516, 0.4909, 0.9956], ["O", 0.8114, 0.1252, 0.0421], ["Hf", 0.843, 0.96, 0.1288], ["Hf", 0.3491, 0.2809, 0.3741], ["O", 0.5138, 0.1842, 0.0024], ["O", 0.3817, 0.099, 0.4204], ["O", 0.4792, 0.1284, 0.2139], ["O", 0.8944, 0.4067, 0.117], ["O", 0.1733, 0.1918, 0.8557], ["O", 0.0218, 0.9927, 0.0665], ["O", 0.3501, 0.3384, 0.9795], ["O", 0.1772, 0.2098, 0.4392], ["O", 0.4867, 0.8896, 0.2772], ["O", 0.8859, 0.9837, 0.2919], ["O", 0.3088, 0.7787, 0.455], ["Al", 0.7053, 0.657, 0.645], ["Hf", 0.41, 0.7403, 0.6071], ["O", 0.9676, 0.7602, 0.8191], ["O", 0.0266, 0.7248, 0.1204], ["O", 0.0122, 0.3968, 0.5052], ["O", 0.6251, 0.0358, 0.422], ["Al", 0.5151, 0.3379, 0.9508], ["O", 0.3368, 0.2077, 0.6577], ["Al", 0.2237, 0.0647, 0.4113], ["Al", 0.4177, 0.0882, 0.0753], ["Hf", 0.3563, 0.8675, 0.8874], ["Al", 0.0419, 0.2517, 0.5019], ["O", 0.3422, 0.3882, 0.5066], ["O", 0.3379, 0.9914, 0.7588], ["O", 0.4492, 0.7687, 0.7757], ["O", 0.5875, 0.7277, 0.5794], ["Al", 0.6574, 0.3812, 0.3355], ["O", 0.2321, 0.5502, 0.1077], ["O", 0.0937, 0.2231, 0.1045], ["Hf", 0.7308, 0.1792, 0.4685], ["Hf", 0.5225, 0.6316, 0.8931], ["O", 0.9971, 0.4967, 0.747]]}, "structure_after_r2scan": {"lattice_angstrom": [[11.203, 0.0, 0.057], [0.0, 11.747, 0.315], [0.057, 0.315, 11.315]], "sites_fractional": [["Al", 0.9944, 0.3164, 0.0275], ["O", 0.2182, 0.4324, 0.751], ["Hf", 0.9425, 0.5389, 0.5014], ["O", 0.6791, 0.2412, 0.2783], ["Hf", 0.7, 0.6725, 0.3041], ["Al", 0.4951, 0.0296, 0.3269], ["Al", 0.6091, 0.2239, 0.7334], ["O", 0.756, 0.3468, 0.4517], ["O", 0.7558, 0.0316, 0.5978], ["O", 0.4875, 0.9133, 0.5721], ["O", 0.1951, 0.9854, 0.5306], ["Hf", 0.3845, 0.4326, 0.6977], ["Hf", 0.0114, 0.9156, 0.8939], ["O", 0.6726, 0.3239, 0.0147], ["O", 0.7482, 0.8022, 0.1825], ["O", 0.0387, 0.6619, 0.5688], ["O", 0.373, 0.7182, 0.9892], ["Hf", 0.0582, 0.3485, 0.7569], ["O", 0.0379, 0.7881, 0.3661], ["Al", 0.4466, 0.5162, 0.4448], ["O", 0.2704, 0.3587, 0.2865], ["O", 0.7939, 0.5722, 0.5775], ["Al", 0.2242, 0.4997, 0.2724], ["Hf", 0.4001, 0.734, 0.3022], ["O", 0.8495, 0.8699, 0.9707], ["O", 0.5169, 0.3381, 0.7862], ["O", 0.2682, 0.7716, 0.2018], ["O", 0.3924, 0.5411, 0.8316], ["O", 0.046, 0.188, 0.6547], ["O", 0.7615, 0.7993, 0.6928], ["Hf", 0.5832, 0.8512, 0.1117], ["Hf", 0.4631, 0.0737, 0.6205], ["O", 0.5837, 0.2107, 0.5744], ["O", 0.6205, 0.7825, 0.9543], ["O", 0.7975, 0.6083, 0.9835], ["Hf", 0.1406, 0.8185, 0.5178], ["Al", 0.2185, 0.2421, 0.9783], ["O", 0.873, 0.6183, 0.3442], ["Hf", 0.7819, 0.7435, 0.8755], ["O", 0.6959, 0.5015, 0.2381], ["O", 0.1849, 0.8584, 0.9409], ["O", 0.1768, 0.0288, 0.2677], ["Hf", 0.6552, 0.1762, 0.1166], ["Al", 0.9098, 0.8744, 0.3944], ["O", 0.5423, 0.6993, 0.1862], ["O", 0.4319, 0.5745, 0.5958], ["Al", 0.8395, 0.1677, 0.8799], ["Hf", 0.2029, 0.0959, 0.7038], ["Hf", 0.1883, 0.7162, 0.0637], ["Hf", 0.077, 0.6485, 0.751], ["O", 0.5084, 0.3878, 0.3829], ["Al", 0.1347, 0.0715, 0.1286], ["O", 0.7541, 0.2287, 0.7695], ["O", 0.2703, 0.1043, 0.0398], ["Hf", 0.2609, 0.4896, 0.9524], ["Hf", 0.9287, 0.0417, 0.637], ["Al", 0.0121, 0.6673, 0.2792], ["O", 0.9673, 0.9106, 0.5334], ["Hf", 0.6702, 0.8882, 0.547], ["O", 0.0892, 0.5461, 0.3365], ["O", 0.2189, 0.7477, 0.6691], ["O", 0.1226, 0.3813, 0.9522], ["O", 0.5541, 0.625, 0.3961], ["O", 0.08, 0.9677, 0.7337], ["O", 0.5444, 0.0902, 0.7649], ["O", 0.9486, 0.275, 0.8861], ["O", 0.3386, 0.5724, 0.3434], ["O", 0.9096, 0.16, 0.4855], ["O", 0.7633, 0.811, 0.421], ["O", 0.4497, 0.9478, 0.0157], ["O", 0.1615, 0.6255, 0.905], ["O", 0.6566, 0.6221, 0.7959], ["O", 0.6689, 0.0015, 0.1294], ["O", 0.8979, 0.0437, 0.8183], ["Hf", 0.7418, 0.4713, 0.0693], ["O", 0.5458, 0.4901, 0.9997], ["O", 0.8158, 0.1295, 0.0347], ["Hf", 0.8466, 0.9607, 0.1222], ["Hf", 0.348, 0.2838, 0.4178], ["O", 0.5204, 0.1864, 0.9897], ["O", 0.3804, 0.1017, 0.408], ["O", 0.4868, 0.1162, 0.1965], ["O", 0.8922, 0.3934, 0.1007], ["O", 0.1854, 0.2041, 0.8321], ["O", 0.0253, 0.9906, 0.0553], ["O", 0.3496, 0.3355, 0.9771], ["O", 0.1667, 0.2085, 0.4372], ["O", 0.4878, 0.8902, 0.2787], ["O", 0.892, 0.9795, 0.2841], ["O", 0.3126, 0.7824, 0.457], ["Al", 0.7024, 0.661, 0.652], ["Hf", 0.4112, 0.7484, 0.6121], ["O", 0.9682, 0.7593, 0.8217], ["O", 0.0286, 0.7114, 0.1324], ["O", 0.0179, 0.3859, 0.5572], ["O", 0.6213, 0.0372, 0.4182], ["Al", 0.5165, 0.3409, 0.9514], ["O", 0.3297, 0.1898, 0.6135], ["Al", 0.219, 0.0706, 0.4013], ["Al", 0.4224, 0.0878, 0.0596], ["Hf", 0.3583, 0.8721, 0.8892], ["Al", 0.0338, 0.2492, 0.5052], ["O", 0.3411, 0.4062, 0.5276], ["O", 0.335, 0.9902, 0.7524], ["O", 0.446, 0.7717, 0.7807], ["O", 0.5888, 0.7321, 0.576], ["Al", 0.6591, 0.3821, 0.3364], ["O", 0.234, 0.5444, 0.1172], ["O", 0.093, 0.2141, 0.0887], ["Hf", 0.7271, 0.1782, 0.4638], ["Hf", 0.5171, 0.6397, 0.9101], ["O", 0.989, 0.5033, 0.7546]]}, "run_times": ["r²SCAN and HSE06 on the channel's crystal in our DFT code (4 atoms): 11 s on 16 vCPUs (Intel Xeon).", "melt, quench and vibrations of the glass with PET-MAD, 6 runs (112 atoms): 1,629 to 2,533 s each on 4 vCPUs (AMD EPYC).", "r²SCAN relaxation of the glass in our DFT code, 6 runs (112 atoms): 223 to 724 s each on 16 vCPUs (AMD EPYC, Intel Xeon).", "levels of the glass in our DFT code, once with HSE06 and twice with dielectric-dependent PBE0, 6 runs (112 atoms): 414 to 774 s each on 16 vCPUs (AMD EPYC, Intel Xeon).", "melt and quench of the insulator on the channel with PET-MAD, 10 runs (289 atoms): 720 to 1,611 s each on 16 vCPUs (AMD EPYC, Intel Xeon).", "r²SCAN relaxation of the stack in our DFT code, 10 runs (379 atoms): 372 to 652 s each on 16 vCPUs (AMD EPYC, Intel Xeon)."]}